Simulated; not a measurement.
{"formula": "C12H8N6", "space_group": "P2_1/c", "property": "band gap", "method": {"name": "HSE06, without phonons or spin–orbit coupling, but for the values that name the coupling", "program": "dft", "known_error": ""}, "values": {"band_gap_eV": 2.85, "gap_type": "direct", "valence_top_at": "Γ", "conduction_bottom_at": "Γ", "least_direct_gap_eV": 2.85, "band_gap_with_spin_orbit_eV": 2.85}, "structure": {"cell": {"a": 4.965, "b": 5.267, "c": 18.488, "beta": 92.1}, "sites": [["C", "4e", 0.046, 0.114, 0.3429], ["C", "4e", 0.0808, 0.2241, 0.1009], ["C", "4e", 0.0907, 0.5658, 0.8974], ["C", "4e", 0.1712, 0.5812, 0.2055], ["C", "4e", 0.2893, 0.2071, 0.1529], ["C", "4e", 0.3096, 0.5311, 0.9519], ["H", "4e", 0.055, 0.0776, 0.0602], ["H", "4e", 0.1776, 0.2762, 0.3386], ["H", "4e", 0.2176, 0.7227, 0.2469], ["H", "4e", 0.4243, 0.0447, 0.153], ["N", "4e", 0.3381, 0.1175, 0.704], ["N", "4e", 0.3428, 0.7095, 0.0036], ["N", "4e", 0.4631, 0.1785, 0.4477]], "relaxed_in": "r²SCAN+rVV10", "starting_structure": "a measured one from the Crystallography Open Database"}, "ground_state": {"method": "r²SCAN+rVV10", "program": "dft", "energy_above_hull_meV_per_atom": 327, "band_gap_eV": 1.48, "magnetic_order": "none"}, "notes_on_the_results": {"notes": ["Spin–orbit coupling doesn't change the gap in r²SCAN on this structure, and so is taken not to change HSE06's."]}, "run_times": {"this_property": ["HSE06 single point with band energies (52 atoms, 36 k-points, bands at 6 k-points): 48 s on 32 vCPUs (AMD EPYC).", "r²SCAN single point, 2 runs (52 atoms): 11 s (24 k-points) and 11 s (84 k-points) on 16 vCPUs (AMD EPYC).", "r²SCAN single point with band energies, 2 runs (52 atoms, 24 k-points): 6 s (bands at 5 k-points) and 12 s (bands at 50 k-points) on 16 vCPUs (AMD EPYC).", "r²SCAN+SOC single point with band energies (52 atoms, 24 k-points, with a search for the band edges over many further k-points): 17 s on 16 vCPUs (AMD EPYC).", "Together these used 41 vCPU-minutes.", "Of these, the runs added for a study of the band edges with spin–orbit coupling (methods run: r²SCAN, r²SCAN+SOC) used 15 vCPU-minutes.", "A calculation may also rest on runs that weren't added for it."]}}